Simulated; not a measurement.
{"formula": "CaAlO(BO3)", "space_group": "Ccc2", "property": "electronic permittivity and Born charges", "method": {"name": "HSE06 perturbation theory, with the ions held, on the structure from r²SCAN", "program": "dft", "known_error": "In our tests of HSE06 on 19 crystals without moments, the electronic permittivity was typically 2% from the measured one, and at worst 35% too low."}, "notes": ["The indices and the reflectance, at normal incidence, hold well below the gap and above the vibrations, and the polarisability is by Clausius and Mossotti's relation. A single permittivity is a mean over directions, and the single index and the reflectance follow from the mean electronic permittivity. The principal indices are listed lowest first, and the birefringence is their spread.", "Tensors have x along a and y in the plane of a and b, and a Born tensor is that of the atom at its site's listed position, with a row for each direction of the field. An element's sites are numbered in the structure's order.", "The structure's stability wasn't tested in HSE06.", "The remaining notes are on the crystal's structure and ground state.", "The gap in r²SCAN is typically 20 to 30% too narrow, by our tests."], "structure": {"cell": {"a": 8.259, "b": 15.232, "c": 5.751}, "sites": [["Ca", "8d", 0.1426, 0.093, 0], ["Al", "8d", 0.0136, 0.294, 0.2713], ["B", "8d", 0.2368, 0.39, 0.5342], ["O", "8d", 0.0316, 0.2332, 0.018], ["O", "8d", 0.131, 0.0579, 0.5632], ["O", "8d", 0.1511, 0.3671, 0.7316], ["O", "8d", 0.1881, 0.3611, 0.3169]], "relaxed_in": "r²SCAN", "starting_structure": "a measured one from the Crystallography Open Database"}, "values": {"electronic_permittivity": 2.47, "refractive_index": 1.57, "principal_refractive_indices": [1.551, 1.571, 1.596], "birefringence": 0.046, "reflectance_below_the_gap": 0.05, "electronic_polarisability_Å3_per_formula_unit": 7.11, "electronic_permittivity_tensor": [[2.47, 0, 0], [0, 2.4, 0], [0, 0, 2.55]], "born_charges_e": [{"site": "Ca", "mean": 2.34, "tensor": [[2.2, 0.05, -0.06], [0.06, 2.5, 0], [-0.06, 0.01, 2.32]]}, {"site": "Al", "mean": 2.57, "tensor": [[2.69, -0.03, 0.17], [0.01, 2.27, 0.02], [0.29, -0.01, 2.76]]}, {"site": "B", "mean": 2.03, "tensor": [[2.07, 1.01, -0.03], [1.06, 1.44, 0.2], [-0.06, 0.2, 2.57]]}, {"site": "O1", "mean": -1.75, "tensor": [[-1.41, 0.18, -0.02], [0.2, -1.81, -0.02], [-0.05, -0.02, -2.02]]}, {"site": "O2", "mean": -1.79, "tensor": [[-2.01, -0.53, 0.03], [-0.52, -1.9, 0], [0.03, 0.01, -1.47]]}, {"site": "O3", "mean": -1.71, "tensor": [[-1.89, -0.66, 0.38], [-0.64, -1.24, 0.2], [0.4, 0.22, -1.99]]}, {"site": "O4", "mean": -1.7, "tensor": [[-1.66, -0.56, -0.28], [-0.49, -1.27, -0.31], [-0.25, -0.32, -2.17]]}]}, "ground_state": {"method": "r²SCAN", "program": "dft", "energy_above_hull_meV_per_atom": 10, "magnetic_order": "none"}, "run_times": {"this_property": ["HSE06 single point (28 atoms, 9 k-points): 13 s on 16 vCPUs (AMD EPYC).", "HSE06 DFPT permittivity and Born charges with their ground state (28 atoms, 9 k-points): 4.8 min on 16 vCPUs (AMD EPYC).", "Together these used 79 vCPU-minutes."]}}